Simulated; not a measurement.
{"formula": "NpCu4Al8", "space_group": "I4/mmm", "property": "surface energy and work function", "of": {"face": "(1 0 0)", "terminations": ["NpAl4, with Al at 1.34 Å beneath it as cut", "Al, with Al at 0.59 Å and 4 Cu at 0.86 Å beneath it as cut"]}, "method": {"name": "r²SCAN on a slab", "program": "dft", "known_error": "In our r²SCAN tests on four faces of Fe and Ni, work functions were 0.25 to 1.0 eV too low, and Fe's mean surface energy matched measurement; other magnets' are untested."}, "notes": ["The slab was started in the crystal's magnetic order, and no other was tried at the face.", "Its f electrons can settle in other orbitals than the crystal's, which isn't checked directly. In our tests that moved a metal's surface energy by about 0.1 J/m², and made an oxide's far too high.", "The surface stress is rough: in our test on one face of a metal, it went from 0.8 to 1.9 N/m with the mesh and the thickness.", "The moments are sizes, for each element's outermost atoms, however deep those lie. Each is within a sphere whose radius is about 0.4 of its atom's shortest bond, so a change in that bond at the face changes the value by that alone.", "The cut breaks 24.7 Al–Al (2.68 to 3.17 Å), 18.0 Cu–Al (2.55 to 2.68 Å), 9.0 Np–Cu (3.35 Å) and 6.7 Np–Al (3.05 to 3.19 Å) bonds per nm², for the two new faces together.", "The slab's two sides differ, so its energy and stress are their means, and any pair of numbers is in the order of the terminations.", "The slab is bare and stoichiometric. A learned potential (PET-OMat) chose its cut and starting positions, from which r²SCAN relaxed it, with its middle held. A reconstruction may have been missed, and no other thickness was tried.", "The values leave out spin–orbit coupling.", "The remaining notes are on the crystal's structure and ground state.", "A partly filled 5f shell has several states in r²SCAN, and a calculation can end in one that is up to 0.1 eV per atom above the lowest, with another gap and another ranking of the magnetic orders. In our tests, r²SCAN's volumes for metals with moments on uranium, plutonium or americium ran from 6% too small to 15% too large.", "The ground state's moments on neptunium are the spins alone, without the orbital moments that spin–orbit coupling brings. The real moments on neptunium, and their order, may be quite different, and in many such metals they vanish.", "DFT can miss strong correlation in the 5f bands of neptunium, so the real states at the Fermi level may be quite different.", "r²SCAN can give a metal moments that are too large, or that the real one lacks, and can choose the wrong order."], "structure": {"cell": {"a": 8.779, "c": 5.072}, "sites": [["Np", "2a", 0, 0, 0], ["Cu", "8f", 0.25, 0.25, 0.25], ["Al", "8i", 0.3477, 0, 0], ["Al", "8j", 0.2803, 0.5, 0]], "relaxed_in": "r²SCAN", "starting_structure": "a calculated one from the Materials Project", "slab": {"atoms": 78, "thickness_A": 13.2, "surface_cell": {"a": 10.13, "b": 10.13, "gamma": 119.9}}}, "values": {"mean_surface_energy_J_per_m2": 1.22, "work_function_eV": [4.02, 4.46], "mean_tensile_surface_stress_averaged_over_directions_N_per_m": 2.1, "outer_atoms_move_out_from_slab_middle_A": [{"Al": {"least": -0.01, "greatest": 0.11}, "Np": 0.03}, {"Al": -0.11}], "moment_within_spheres_of_topmost_atoms_μB": [{"Np": 3.84}, {"Np": 3.69}], "their_moment_within_spheres_in_the_crystal_μB": [{"Np": 3.68}, {"Np": 3.68}]}, "ground_state": {"method": "r²SCAN", "program": "dft", "energy_above_hull_meV_per_atom": 0, "magnetic_order": "antiferromagnetic"}, "run_times": {"this_property": ["The learned potential PET-OMat, first guess at the structure, which DFT may not use (26 atoms): 11 s on 4 vCPUs (AMD EPYC).", "The learned potential PET-OMat, screening and relaxations of candidate slabs, 4 runs: from 28 s (at most 96 atoms, 1 face) to 2.6 min (at most 158 atoms, 5 faces) on 16 vCPUs, summing to 5.3 min.", "r²SCAN relaxation in a fixed cell, 4 runs (spin-polarised, cell with vacuum): from 28 min (52 atoms, 36 k-points, 5 steps) to 78 min (78 atoms, 16 k-points, 5 steps) on 16 vCPUs (AMD EPYC), summing to 3.0 h.", "r²SCAN relaxation in a fixed cell (52 atoms, 24 k-points, spin-polarised, cell with vacuum, 5 steps): 95 min on 32 vCPUs (AMD EPYC).", "r²SCAN single point, 3 runs (spin-polarised, cell with vacuum): from 36 min (78 atoms, 36 k-points) to 92 min (52 atoms, 54 k-points) on 32 vCPUs (Intel Xeon), summing to 2.8 h.", "r²SCAN single point, 5 runs (spin-polarised): from 5.0 min (26 atoms, 648 k-points) to 43 min (52 atoms, 81 k-points, cell with vacuum) on 16 vCPUs (AMD EPYC), summing to 1.7 h.", "r²SCAN relaxation in a fixed cell, with its SCF unconverged (52 atoms, 24 k-points, spin-polarised, cell with vacuum, 3 steps): 58 min on 16 vCPUs (AMD EPYC).", "r²SCAN single point, with its SCF unconverged (52 atoms, 54 k-points, spin-polarised, cell with vacuum): 76 min on 16 vCPUs (AMD EPYC).", "Together these used 251 vCPU-hours.", "These runs were for 5 cuts of its faces together."]}}